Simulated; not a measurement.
{"property": "charge levels of a point defect", "host": "α-Al₂O₃", "formula": "Al2O3", "space_group": "R-3c", "defect": "Ti on a site of Al", "symbol": "Ti_Al", "method": "The defects' values and the gaps are calculated by DFT, and not measured. The main ones are the hybrid HSE06's, with PBE0's and r²SCAN's beside them where those were obtained. The program is the DFT code, a plane-wave PAW code, at 420 eV, with one mean-value k-point in each supercell. In every functional the cell is held at r²SCAN's lattice, and the host's sites and the distances between them are r²SCAN's. At each charge r²SCAN relaxed many starts in the small cell (sites, bonds made or broken, spins and random moves), and the best of those in the main cell. HSE06 then relaxed the best few at the charges that might be stable, with further starts where a carrier might settle on one atom. PBE0, whose gap is wider, relaxed HSE06's lowest states again. Charged cells have Kumagai and Oba's correction (Phys. Rev. B 89, 195205), by our own code, with the static permittivity. Band edges are the perfect crystal's in the same functional, a hybrid's from a coarse mesh plus r²SCAN's change to a fine one, and they aren't shifted to the measured gap. As a check of the size, r²SCAN's lowest structures were relaxed again in the large cell. There is no spin–orbit coupling, dispersion term or vibrational energy. Each run's spin is collinear and fixed. Open shells with no net spin were tried only on dangling bonds in a covalent crystal, or where some moments had turned over by themselves. Holes on separate anions were mostly tried only with parallel spins, so their net spin is undecided.", "known_error": "Against 60 measured levels of pairs, most of them in Si and none a deep one in an oxide, this method's HSE06 missed by 0.09 eV on average and by at most 0.42, so close levels or spins may be in the wrong order, and 14 of the 60 came out metastable or at or beyond a band's edge. Against 18 measured binding energies HSE06 missed by 0.21 eV on average and by at most 0.74, nearly always binding too strongly. Other functionals' values weren't checked against measurements. Levels in wide-gap oxides and nitrides are probably less sure, since they move with the share of exact exchange. The large cell moved about 95% of r²SCAN's levels and bindings by 0.09 eV or less, though it tends to move a layered host's further. Searching 61 defects again, with three times the random moves, found a lower state in HSE06 for 5 of them, by 0.2 to 0.5 eV, and at 7 of 183 stable charges.", "definitions": "Each charge has the lowest sites, shape and spin that were found for it, so a level may join states on unlike sites. Levels are thermodynamic. Stable charges, structures and unlabelled values are HSE06's. A level at or just beyond an edge is of a localised state, and may lie inside the real gap, above all where HSE06's is too narrow. Another functional's values are for the same charges, from its own valence band, and may lie outside its own gap. They're left out where no such state was obtained in it, or its lowest isn't counted. A state isn't counted if a carrier has over 30% of its weight spread on the far half of the atoms, so shallow, hydrogen-like levels are missing, and such a donor or acceptor shows as charged across the gap. Nor is one in which the host breaks down at an extreme charge, by joining its anions with more holes than the parts bring or by further atoms leaving their sites, though most that have a milder charge's shape do count, as do most pairs with v_O at +2. Such states weren't searched in full. A state's energy is its cell's less the perfect cell's, with its electrons exchanged at the valence band's top and no reservoir for its atoms. Its nearest atoms are in Å from its middle. An atom's moment is the spin in its share of the cell, which can be a neighbour's dangling bond's. A small v is a vacancy.", "notes_with_values_in_HSE06_unless_they_name_another_method": [], "band_gap_eV": {"HSE06": 8.11, "PBE0": 8.86, "r2SCAN": 7.14}, "stable_charges_in_HSE06": [1, 0, -1], "charge_transition_levels": [{"transition": "(+1/0)", "above_valence_band_eV": {"HSE06": 4.07, "PBE0": 4.45, "r2SCAN": 3.61, "r2SCAN_in_the_large_cell": 3.61}, "below_conduction_band_in_HSE06_eV": 4.04}, {"transition": "(0/-1)", "above_valence_band_eV": {"HSE06": 6.25, "PBE0": 6.63, "r2SCAN": 5.53, "r2SCAN_in_the_large_cell": 5.52}, "below_conduction_band_in_HSE06_eV": 1.86}], "states": [{"method": "HSE06", "charge": 2, "stable_for_fermi_levels_eV": null, "net_spin_μB": 1, "structure": "One Ti lies on a 6-fold site of Al, with 6 O at 1.86 to 2.03 Å. Its largest moments, in μB, are 0.67 on O.", "energy_eV": {"HSE06": -1964.028}, "of_which_Kumagai_Oba_correction_eV": 0.795}, {"method": "HSE06", "charge": 1, "stable_for_fermi_levels_eV": [0.0, 4.07], "net_spin_μB": 0, "structure": "One Ti lies on a 6-fold site of Al, with 6 O at 1.86 to 2.02 Å.", "energy_eV": {"HSE06": -1964.356}, "of_which_Kumagai_Oba_correction_eV": 0.25, "nearest_atoms": ["Ti 0.00 0.00 0.00", "O 1.68 -0.09 0.81", "O -0.92 -1.40 0.81", "O -0.76 1.50 0.81", "O 0.76 -1.26 -1.38", "O 0.72 1.29 -1.38", "O -1.47 -0.02 -1.38"]}, {"method": "HSE06", "charge": 0, "stable_for_fermi_levels_eV": [4.07, 6.25], "net_spin_μB": 1, "structure": "One Ti lies on a 6-fold site of Al, with 6 O at 1.92 to 2.07 Å. Its largest moments, in μB, are 0.87 on Ti.", "energy_eV": {"HSE06": -1960.289}, "of_which_Kumagai_Oba_correction_eV": 0, "nearest_atoms": ["Ti 0.00 0.00 0.00", "O -0.75 1.55 0.84", "O -0.97 -1.50 0.84", "O 1.79 -0.14 0.85", "O -1.48 -0.05 -1.42", "O 0.79 -1.29 -1.40", "O 0.76 1.30 -1.42"]}, {"method": "HSE06", "charge": -1, "stable_for_fermi_levels_eV": [6.25, 8.11], "net_spin_μB": 2, "structure": "One Ti lies on a 6-fold site of Al, with 6 O at 2.03 to 2.14 Å. Its largest moments, in μB, are 1.66 on Ti.", "energy_eV": {"HSE06": -1954.043}, "of_which_Kumagai_Oba_correction_eV": 0.102, "nearest_atoms": ["Ti 0.00 0.00 0.00", "O 1.86 -0.13 0.81", "O -0.81 1.68 0.81", "O -1.05 -1.54 0.81", "O 0.74 1.33 -1.50", "O -1.53 -0.02 -1.50", "O 0.78 -1.31 -1.50"]}, {"method": "HSE06", "charge": -2, "stable_for_fermi_levels_eV": null, "net_spin_μB": 3, "structure": "One Ti lies on a 6-fold site of Al, with 6 O at 2.11 to 2.18 Å and 1 Al at 2.63 Å. Its largest moments, in μB, are 2.25 on Ti, 0.10 on O, 0.10 on O and 0.10 on O.", "energy_eV": {"HSE06": -1945.412}, "of_which_Kumagai_Oba_correction_eV": 0.566}, {"method": "HSE06", "charge": -3, "stable_for_fermi_levels_eV": null, "net_spin_μB": 2, "structure": "One Ti lies on a 6-fold site of Al, with 6 O at 2.04 to 2.19 Å and 1 Al at 2.65 Å. Of the host's other atoms, these have drawn together: Al–Al from 3.85 to 2.57 Å. Of the host's other atoms, these have drawn apart: O–Al from 1.97 to 2.77 Å, O–Al from 1.97 to 2.58 Å and Al–O from 1.97 to 2.79 Å. Its largest moments, in μB, are 1.64 on Ti.", "energy_eV": {"HSE06": -1936.801}, "of_which_Kumagai_Oba_correction_eV": 1.207}], "search": {"charges_tried": [-3, -2, -1, 0, 1, 2], "r2SCAN_relaxations_in_the_small_cell": 327, "r2SCAN_relaxations_in_the_main_cell": 16, "HSE06_relaxations": 10}, "host_crystal": {"lattice": "relaxed in r²SCAN", "primitive_cell_Å": ["-4.7587 0.0000 0.0000", "2.3794 -4.1212 0.0000", "-2.3794 1.3737 4.3315"], "atoms_Å": ["Al -4.7587 0.0000 1.9243", "Al 0.0000 -2.7474 2.4072", "Al -2.3794 -1.3737 0.2415", "Al -2.3794 -1.3737 4.0901", "O -3.3008 0.0000 3.2487", "O -1.4579 -2.7474 1.0829", "O -3.1083 -2.8586 3.2487", "O -1.6504 0.1112 1.0829", "O -0.7289 -1.2626 3.2487", "O -4.0298 -1.4849 1.0829"], "static_permittivity_in_r2SCAN_xx_yy_zz": [9.3, 9.3, 11.3], "supercells": {"small": {"atoms": 80, "nearest_image_Å": 9.5}, "main": {"atoms": 190, "nearest_image_Å": 12.7, "matrix": [[-2, -3, -1], [0, 2, -1], [3, 0, -1]], "k_point": [0.23, -0.23, -0.25]}, "large": {"atoms": 380, "nearest_image_Å": 16.1}}}, "run_times": ["search of many r²SCAN relaxations, four at a time, in the small cell, 6 runs (80 atoms): 436 to 2,896 s each on 16 vCPUs (AMD EPYC).", "r²SCAN relaxation, in the main cell, 17 runs: 32 to 228 s each on 8 vCPUs (AMD EPYC).", "HSE06 band edges, in the primitive cell (10 atoms): 9 s on 32 vCPUs (AMD EPYC).", "r²SCAN band edges, in the primitive cell, 2 runs (10 atoms): 8 to 29 s each on 32 vCPUs (AMD EPYC).", "HSE06 relaxation, in the main cell, 11 runs: 5 to 22 s each on one H100.", "r²SCAN relaxation, in the large cell: 32 s on 32 vCPUs (AMD EPYC).", "r²SCAN relaxation, in the large cell, 4 runs: 6 to 11 s each on one H100.", "PBE0 relaxation, in the main cell, 6 runs: 5 to 11 s each on one H100.", "PBE0 band edges, in the primitive cell (10 atoms): 10 s on 32 vCPUs (AMD EPYC)."]}